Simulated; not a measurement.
{"formula": "Ir3Si5", "space_group": "P2_1/c", "property": "point defect", "of": {"defect": "Sb on Si's site", "site": ["Si", "4e", 0.4473, 0.2197, 0.3066]}, "method": {"name": "r²SCAN supercell at one k-point, searched from several starting structures in PBEsol, corrected for its size, and set against HSE06's band edges", "program": "VASP 6.6.1, with our DFT code for the band edges and the permittivity, and pydefect 0.10.1 for the correction", "known_error": "Twenty donors' levels were 0.15 eV from measured ones on average, but the seven deeper than 0.1 eV were 0.4 off and the worst 1.4; formation energies were 0.5 eV off for Schottky and Frenkel pairs, nearly all in halides, and a like calculation of neutral oxygen vacancies was 0.8 eV off."}, "notes": ["Only the nearest neighbours are listed, so longer bonds may be left out.", "The remaining notes are on the crystal's structure and ground state.", "In an intermetallic compound, boride, carbide or silicide of a transition metal, the gap in r²SCAN can be too wide as well as too narrow."], "caution": "Some of these results are doubtful; see the notes after them.", "values": {"host_band_gap_eV": 1.5, "stable_charges": [1, 0], "further_charges_may_be_stable": true, "transition_levels": [{"charges": "+1/0", "above_valence_band_eV": null, "below_conduction_band_eV": null}], "formation_energy_with_fermi_level_at_valence_band_top_eV": {"+1": 0.49, "0": null}, "formation_energy_with_fermi_level_in_mid_gap_eV": 1.24, "growth_for_these_energies": {"favours_the_defect": "most", "chemical_potentials_from_elements_at_0_K_eV": {"Sb": -0.16, "Si": -0.38}, "in_equilibrium_with": ["solid Ir₃Si₄ from the Materials Project", "solid IrSb₃ from the Materials Project"]}}, "structure": {"cell": {"a": 6.427, "b": 14.223, "c": 11.563, "beta": 116.51}, "sites": [["Ir", "4e", 0.0491, 0.2475, 0.2557], ["Ir", "4e", 0.0801, 0.5432, 0.2725], ["Ir", "4e", 0.2332, 0.6642, 0.9941], ["Ir", "4e", 0.236, 0.6662, 0.6329], ["Ir", "4e", 0.4283, 0.0983, 0.1111], ["Ir", "4e", 0.4324, 0.0933, 0.6033], ["Si", "4e", 0.0482, 0.1495, 0.0912], ["Si", "4e", 0.0732, 0.1573, 0.4316], ["Si", "4e", 0.1339, 0.1094, 0.6716], ["Si", "4e", 0.1387, 0.1133, 0.8912], ["Si", "4e", 0.2569, 0.5105, 0.924], ["Si", "4e", 0.2587, 0.5123, 0.7052], ["Si", "4e", 0.328, 0.5566, 0.165], ["Si", "4e", 0.3507, 0.5627, 0.5086], ["Si", "4e", 0.3827, 0.7482, 0.8562], ["Si", "4e", 0.4473, 0.2197, 0.3066]], "relaxed_in": "r²SCAN", "starting_structure": "a calculated one from the Materials Project"}, "ground_state": {"method": "r²SCAN", "program": "our DFT code", "energy_above_hull_meV_per_atom": 0, "magnetic_order": "none"}, "notes_on_the_results": {"notes": ["Charges from +1 to −1 were calculated, in a supercell of 128 atoms whose images lie 11.6 Å apart. There, at one mean-value k-point, away from Γ, VASP relaxed eleven defect structures with PBEsol, and then, with r²SCAN, the best at each charge that the defect held. A relaxation stops, often at its first step in the second functional, once it is predicted to gain under 4 meV more in the first or 8 meV in the second, and that gain is counted. One that runs out of steps may have up to 50 meV left. The size correction (after Kumagai and Oba) uses a static permittivity of 29 to 33 by axis. Of three sites it is on the one that is lowest at a charge of +1, by 0.77 and 1.46 eV in PBEsol. Its other charges were started only there, and on another site its levels may differ. Of the ten sites that Si has, only three were calculated.", "Aligned by the mean electrostatic potential, HSE06's valence-band top lies 0.29 eV below r²SCAN's, and its conduction-band bottom 0.11 eV above r²SCAN's, whose gap is 1.10 eV with the supercell's settings. These values leave out spin–orbit coupling, which narrows the ground state's gap by 0.06 eV. Unless it is said below, a deep level stays put while those edges move, so its depth changes by that edge's shift.", "The level (+1/0) isn't settled: at a charge of 0, the search for a trapped electron found only one that is spread over many atoms, whose depth this method can't give. It isn't known whether the defect can turn negative.", "At a charge of +1, it has 4 Ir at 2.50 to 2.82 Å and 3 Si at 2.73 to 2.91 Å, where Si had 4 Ir at 2.39 to 2.80 Å and 3 Si at 2.60 to 2.84 Å.", "These further numbers aren't settled. A state at a charge of −1 isn't counted, since a carrier is too loosely held for this method to be trusted on its energy. A state at a charge of 0 isn't counted, since a carrier might trap itself more deeply. If they are counted, then by r²SCAN's own states, at +1, 0 and −1, (+1/−1) lies 0.14 eV below the conduction-band bottom, and the metastable (+1/0) lies 0.11 eV below the conduction-band bottom. A carrier in a wide orbital is counted from its band edge there, and moves with it from r²SCAN to HSE06. The energy of so spread an electron depends on the cell. At its one k-point, the perfect crystal's lowest empty level lies 0.05 eV above the conduction-band bottom.", "These numbers aren't settled, and are only for information. With the Fermi level at the valence-band top, the formation energy came out at 1.96 eV or less at a charge of 0. A bound isn't a run's energy, but that of the next charge with a weakly bound carrier added."]}, "run_times": {"this_property": ["Our DFT code, r²SCAN single point (64 atoms, 12 k-points): 14 s on 16 vCPUs (AMD EPYC).", "Our DFT code, HSE06 single point with band energies (64 atoms, 6 k-points, bands at 3 k-points): 5.0 min on 32 vCPUs (AMD EPYC).", "Our DFT code, r²SCAN single point with band energies (64 atoms, 24 k-points, bands at 4 k-points): 25 s on 16 vCPUs (AMD EPYC).", "Our DFT code, r²SCAN DFPT Γ-point phonons, permittivity and Born charges with their ground state (64 atoms, 36 k-points, further k-points of its own for the field's response): 37 min on 16 vCPUs (AMD EPYC).", "pydefect, finite-size charge corrections, 10 runs: 2 to 3 s each on 4 vCPUs (AMD EPYC), summing to 23 s.", "Its runs, timed or not, include those on the perfect crystal, and any on an element, but not those behind its hull of competing phases."]}}